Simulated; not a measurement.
{"step": "Mo((CH3)3CN)2(NH3)* → Mo((CH3)3CNH)((CH3)3CN)(NH2)*", "face": "β-Mo₂N(001)", "about": "Part of a network of reactions for the thermal atomic layer deposition of Mo2N on itself. The slab was cut from the crystal at rev-vdW-DF2's lattice (a = 4.244, c = 7.987 Å), and is 10.3 Å thick, with its lowest 67% of atoms held and Mo and N outermost. In rev-vdW-DF2 it had the lowest surface energy of 12 endings with the film's own formula, of 8 low-index faces that aren't polar, each in its smallest cell. In rev-vdW-DF2's tests of this slab with Cl, CO and an adatom, a finer k-mesh than the energies' moved an energy of adsorption by up to 0.03 eV (1.3%), a wider cell (where the site was the same) by 0.01 eV (0.4%), and more held layers by 0.01 eV (0.6%), where the percentages are of those energies' mean size. In rev-vdW-DF2 3.5% of the bulk crystal's phonon modes are imaginary, down to 125i cm⁻¹, so it may distort, though this slab didn't. By that functional's static energies this ending would take up more N wherever the film is stable, so a lone fragment here binds to a face that would probably be partly covered. Vibrations are taken on a rigid slab, so by the reduced mass the stretch of a bond to one of its N, other than H's, can be a quarter or more too low. The film is taken to be this form of the crystal, though it may grow in another, or be amorphous.", "method": "Plane-wave PAW DFT in our DFT code. rev-vdW-DF2 made the structures and vibrations, from starts that learned potentials proposed, and r²SCAN+rVV10, optB88-vdW and RPBE are single points on those structures. optB88-vdW is close kin to rev-vdW-DF2, so their agreement shows little, and RPBE has no dispersion, so it binds large fragments too weakly. A star marks what is adsorbed. Each fragment is alone in its cell on a clean face, where a film that grows is crowded and rough. Energies are electronic, with no zero-point energy unless they say so. The slab is Mo108N54, with its lowest 108 atoms held, in a cell of 1.62 nm² by 30 Å, with a dipole correction. Its k-mesh is 2×2 shifted for structures and 2×2 shifted for energies, which are extrapolated from a Gaussian smearing of 0.2 eV. Each energy had a search for lower electronic states. rev-vdW-DF2's also tested for a magnet, and the other methods have spin only where it found one. Wavenumbers are with the slab held still, so by the reduced mass the stretch of a bond to one of its atoms is too low, by up to about half where that atom is much the lighter. Reactants and products are each at their lowest found, and apart, from runs that aren't among those timed here. Atoms count as bonded within 1.22 times the sum of their covalent radii plus 0.1 Å, and hollows of different stacking aren't told apart.", "search": "The learned potential PET-MAD began 18 scans and 40 guesses with the bonds half made, and refined the lowest, which it also tried at 24 other places. Another learned potential climbed from 32 copies of the lowest tops. DFT tried 4 of the lowest paths, and a lower one may exist. Moves between sites and conformers are taken to be faster than the step. One calculator jumped between all these structures, which is the likely cause of any warning on its trajectory's energy.", "known_errors": ["Against 15 barriers of small molecules on Ru, Rh, Ir and NiAl, derived from measurements (three are those of functionals that match molecular beams, one of them RPBE), the mean absolute error was 0.41 eV (46% of the mean size) in rev-vdW-DF2, 0.50 (55%) in r²SCAN+rVV10, 0.35 (39%) in optB88-vdW and 0.16 (18%) in RPBE. On average rev-vdW-DF2 put the 7 from the gas 0.56 eV (77%) too low, the 5 splittings on the surface 0.29 eV (31%) too low and the 3 recombinations 0.28 eV (22%) too high. In rev-vdW-DF2, 29 differences between them of over 0.2 eV (0.87 on average) were 58% off, and 86% had the right sign. So rev-vdW-DF2 missed our pass mark (0.2 eV and 25%, with differences under 50% off and 85% right in sign). RPBE met it. Trends between faces are barely tested. No measured case had a halogen, a precursor or a large ligand, or was on Mo or a silicide.", "In all 26 whole reactions that were checked against tabulated enthalpies (of metal halides, carbonyls and RuO₄), all four methods put the way from the gaseous precursor to the film too far uphill, by a mean 1.6 to 1.9 eV a molecule (47% to 57% of the mean size). Their spread doesn't show this error, and how it's shared among the steps is unknown.", "A random 162 steps were searched again on PET-MAD alone, about three times as hard and from another seed. In rev-vdW-DF2 its top was over 0.1 eV lower (about 14% of a typical barrier) in 24, and that much higher in 11. Only 10 of the lower ones were converged saddles that lead to the products, and those were at most 0.5 eV lower.", "As a test of the program alone, VASP made r²SCAN+rVV10 single points on the same structures for 1099 steps of smaller fragments without spin. Its barriers differed from our DFT code's by a mean 0.004 eV (0.6% of their mean size), and by at most 0.03."], "outcome": "The top is a saddle that was converged on DFT's forces, with a negative curvature along its mode. DFT relaxations from its two sides gave the structures before and after it. Those could stop at 0.05 eV/Å, so either may be a shelf and no true minimum.", "top_above_the_reactants_eV": {"rev-vdW-DF2": 0.95, "r²SCAN+rVV10": 0.95, "optB88-vdW": 0.98, "RPBE": 1.03, "range": "0.08 eV, 8% of their mean size (0.03 eV without RPBE)"}, "reaction_energy_eV": {"rev-vdW-DF2": -0.54, "r²SCAN+rVV10": -0.63, "optB88-vdW": -0.46, "RPBE": -0.18, "range": "0.45 eV, 99% of their mean size (0.17 eV without RPBE)", "signs": "agree"}, "rates": {"about": "By transition-state theory, at kT/h over the highest in free energy of the top and the two sides, with no tunnelling, diffusion or count of equivalent paths. Where two fragments meet, a constant is per site, and is to be multiplied by both coverages. The adsorbate's atoms vibrate harmonically on a rigid slab, with imaginary modes and those under 50 cm⁻¹ raised to that, which understates the entropy of what is loosely bound.", "°C": [200, 300, 400], "forward": {"rev-vdW-DF2_zero_point_change_to_the_top_eV": -0.14, "rev-vdW-DF2_prefactor_over_the_top_at_300_°C_per_s": "1.0e+12", "log10_rate_constant_per_s": {"rev-vdW-DF2": [3.4, 4.9, 5.9], "r²SCAN+rVV10": [3.4, 4.9, 6.0], "optB88-vdW": [3.0, 4.6, 5.7], "RPBE": [2.5, 4.2, 5.4], "range": [0.9, 0.7, 0.6], "range_without_RPBE": [0.4, 0.3, 0.3]}}, "backward": {"rev-vdW-DF2_zero_point_change_to_the_top_eV": -0.19, "rev-vdW-DF2_prefactor_over_the_top_at_300_°C_per_s": "5.2e+13", "log10_rate_constant_per_s": {"rev-vdW-DF2": [-0.2, 2.3, 4.1], "r²SCAN+rVV10": [-1.2, 1.5, 3.4], "optB88-vdW": [0.3, 2.7, 4.4], "RPBE": [2.8, 4.8, 6.2], "range": [4.0, 3.3, 2.8], "range_without_RPBE": [1.5, 1.2, 1.0]}}}, "in_rev-vdW-DF2": {"apart": {"Mo((CH3)3CN)2(NH3)*": "Mo to 4 Mo; N to 1 Mo (×2)", "Mo((CH3)3CNH)((CH3)3CN)(NH2)*": "Mo to 4 Mo; N to 1 Mo (×3)"}, "along_the_path": {"before": {"eV_against_the_top_on_the_structures_mesh": -0.95, "parting_N30–H33_Å": 1.02, "forming_N15–H33_Å": 3.03, "bonded": "Mo to 4 Mo; N to 1 Mo (×2)"}, "top": {"eV_against_the_top_on_the_structures_mesh": 0.0, "parting_N30–H33_Å": 1.31, "forming_N15–H33_Å": 1.32, "bonded": "Mo to 4 Mo; H to 1 Mo; N to 1 Mo (×2)"}, "after": {"eV_against_the_top_on_the_structures_mesh": -0.98, "parting_N30–H33_Å": 2.66, "forming_N15–H33_Å": 1.03, "bonded": "Mo to 4 Mo; H to 1 Mo; N to 1 Mo (×2)"}}, "at_the_top": {"bonds_to_the_slab_Å": {"Mo1–Mo(s)": [2.47, 2.78, 2.82, 3.23], "H8–Mo(s)": [2.13], "N15–Mo(s)": [2.07], "N29–Mo(s)": [2.05]}, "own_bonds_Å": {"C2–C6": 1.54, "C6–C7": 1.54, "C6–C11": 1.54, "Mo1–N15": 2.15, "C6–N15": 1.48, "C16–C20": 1.54, "C20–C21": 1.54, "C20–C25": 1.54, "Mo1–N29": 1.9, "C20–N29": 1.47, "Mo1–N30": 2.19, "N15–H33": 1.32, "N30–H33": 1.31}, "bader_charge_e": -0.77, "bader_charges_e": {"Mo1": 1.06, "C2": 0.01, "C6": 0.37, "C7": -0.01, "C11": 0.02, "N15": -1.2, "C16": 0.01, "C20": 0.38, "C21": 0.01, "C25": 0.02, "N29": -1.15, "N30": -1.17}, "work_function_eV": {"clean": 4.16, "with_it": 3.48}, "d_band_centre_of_the_bonded_atoms_when_clean_eV": -0.3, "largest_move_of_a_slab_atom_Å": 0.18, "wavenumbers_cm-1": "1476i 54 61 66 74 76 96 117 133 138 170 192 200 214 233 241 254 256 276 284 297 313 321 354 363 379 390 404 418 461 489 490 504 529 568 622 643 679 762 775 863 883 890 891 919 922 929 978 988 989 1009 1013 1143 1156 1175 1187 1191 1193 1284 1300 1323 1330 1350 1356 1384 1396 1402 1408 1418 1420 1423 1426 1441 1442 1447 1449 1477 1481 1599 2672 2785 2879 2921 2929 2935 2946 2961 2967 2987 2989 2995 2998 3005 3007 3009 3010 3017 3355 3455", "structure_Å": "Mo1 0.00 0.00 1.70; C2 2.62 1.74 3.25; H3 2.27 0.80 3.69; H4 3.32 2.21 3.96; H5 3.17 1.50 2.33; C6 1.43 2.67 2.95; C7 1.97 4.03 2.47; H8 2.83 3.88 1.76; H9 2.44 4.60 3.29; H10 1.16 4.64 2.04; C11 0.68 2.93 4.27; H12 0.33 1.98 4.71; H13 1.34 3.41 5.00; H14 -0.19 3.58 4.10; N15 0.51 2.08 1.95; C16 0.78 -1.88 4.32; H17 -0.16 -1.32 4.46; H18 0.94 -2.52 5.20; H19 1.62 -1.17 4.27; C20 0.71 -2.72 3.03; C21 -0.43 -3.74 3.16; H22 -0.26 -4.42 4.01; H23 -0.49 -4.35 2.23; H24 -1.39 -3.23 3.29; C25 2.05 -3.45 2.84; H26 2.87 -2.75 2.65; H27 1.97 -4.15 1.98; H28 2.29 -4.07 3.72; N29 0.41 -1.85 1.89; N30 -1.51 1.01 2.92; H31 -1.46 0.95 3.94; H32 -2.49 0.93 2.63; H33 -0.70 1.93 2.47; Mo(s) -1.53 -0.03 -0.24; Mo(s) 2.54 -0.03 -0.29; Mo(s) 0.51 -2.08 -0.14; Mo(s) 0.57 2.03 -0.11; Mo(s) 2.60 4.22 -0.33"}}, "doubts": ["Some of these results are doubtful; see the notes after them."], "notes_on_the_results": {"doubts": ["Mo((CH3)3CN)2(NH3)* had the program's warning on its electronic state: density in vacuum.", "Mo((CH3)3CNH)((CH3)3CN)(NH2)* had the program's warning on its electronic state: density in vacuum."]}, "run_times": ["a search for a fragment's poses with the learned potential PET-MAD (195 atoms): 1,600 s on 16 vCPUs (AMD EPYC).", "a search for a step's saddles with the learned potential PET-MAD (195 atoms): 4,335 s on 16 vCPUs (AMD EPYC).", "rev-vdW-DF2 search for a saddle and its ends in our DFT code, with the learned potential PET-MAD choosing the steps, 2 runs (195 atoms): 4,058 to 5,460 s each on 16 vCPUs (Intel Xeon).", "rev-vdW-DF2 relaxation of a slab in our DFT code (162 atoms): 446 s on 16 vCPUs (Intel Xeon).", "rev-vdW-DF2 single point on a slab in our DFT code, with a search for lower electronic states, 3 runs (162 to 195 atoms): 199 to 1,285 s each on 16 vCPUs (AMD EPYC, Intel Xeon).", "r²SCAN+rVV10 single point on a slab in our DFT code, with a search for lower electronic states, 2 runs (162 to 195 atoms): 519 to 1,122 s each on 16 vCPUs (Intel Xeon).", "optB88-vdW single point on a slab in our DFT code, with a search for lower electronic states, 2 runs (162 to 195 atoms): 105 to 121 s each on 16 vCPUs (AMD EPYC).", "RPBE single point on a slab in our DFT code, with a search for lower electronic states, 2 runs (162 to 195 atoms): 101 to 270 s each on 16 vCPUs (Intel Xeon).", "searches for saddles and their ends with a learned potential, and not DFT (195 atoms): 27 s on one shared H100.", "rev-vdW-DF2 force constants of an adsorbate by finite differences in our DFT code, 6 runs (195 atoms): 1,557 to 6,967 s each on 16 vCPUs (AMD EPYC, Intel Xeon)."]}